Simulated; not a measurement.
{"formula": "C8H9BO5", "space_group": "P-1", "property": "refractive index and optical absorption", "method": {"name": "r²SCAN+rVV10 by independent particles, moved to HSE06's gap, without excitons, local fields, phonons or spin–orbit coupling", "program": "dft", "known_error": "In our tests on three crystals of molecules or rare-gas atoms the refractive index was 6 to 9% too high, partly because their relaxed cells are denser than the measured ones."}, "notes": ["Local fields, which are strong in a molecule or a molecular ion, would lower the index most along its bonds, and can halve the birefringence, though they hardly changed a carbonate's.", "The onsets rest on HSE06's gap, which is too narrow in such crystals, and leave out excitons, which lower a real edge and so take back much of that error, or reverse it. In our two tests, that gap lay 0.3 and 0.4 eV above the measured edge of absorption.", "Coordinates of k are in the reciprocal axes of the conventional cell.", "The remaining notes are on the crystal's structure and ground state.", "In a crystal of molecules, the gap in r²SCAN+rVV10 was typically 35 to 45% narrower than by G₀W₀ in our tests."], "values": {"refractive_index_at_long_wavelengths": 1.74, "electronic_permittivity": 3.01, "refractive_index_at_589_nm": 1.78, "refractive_index_at_589_nm_by_polarisation": {"at 48° from a": 1.51, "at 36° from b": 1.86, "at 31° from c": 1.95}, "birefringence_at_long_wavelengths": 0.383, "birefringence_at_589_nm": 0.44, "abbe_number": 21, "onset_of_direct_absorption_at_1_per_μm_eV": 4.29, "onset_above_band_gap_eV": 0.04, "onset_of_direct_absorption_at_10_per_μm_eV": 4.31, "direct_absorption_at_589_nm_per_μm": 0, "efficiency_of_an_ideal_solar_cell_0.5_μm_thick_by_direct_absorption_percent": 0.0}, "structure": {"cell": {"a": 4.736, "b": 7.699, "c": 11.956, "alpha": 78.89, "beta": 77.89, "gamma": 76.73}, "sites": [["C", "2i", 0.0698, 0.1325, 0.3411], ["C", "2i", 0.0916, 0.9967, 0.8007], ["C", "2i", 0.1045, 0.8514, 0.743], ["C", "2i", 0.0991, 0.84, 0.2287], ["C", "2i", 0.1652, 0.5731, 0.8655], ["C", "2i", 0.2582, 0.9672, 0.3669], ["C", "2i", 0.268, 0.9937, 0.8897], ["C", "2i", 0.2725, 0.8216, 0.3116], ["H", "2i", 0.0429, 0.4503, 0.1489], ["H", "2i", 0.1056, 0.7284, 0.1847], ["H", "2i", 0.1271, 0.6344, 0.9437], ["H", "2i", 0.2421, 0.3822, 0.5118], ["H", "2i", 0.3149, 0.5836, 0.6325], ["H", "2i", 0.323, 0.4459, 0.8734], ["H", "2i", 0.3955, 0.9521, 0.4315], ["H", "2i", 0.4198, 0.6948, 0.3332], ["H", "2i", 0.4272, 0.1364, 0.0271], ["B", "2i", 0.0591, 0.2913, 0.4078], ["O", "2i", 0.1735, 0.5635, 0.5902], ["O", "2i", 0.2334, 0.1275, 0.9382], ["O", "2i", 0.2797, 0.2844, 0.4655], ["O", "2i", 0.2902, 0.6883, 0.7674], ["O", "2i", 0.4599, 0.846, 0.9139]], "relaxed_in": "r²SCAN+rVV10", "starting_structure": "a measured one from the Crystallography Open Database"}, "ground_state": {"method": "r²SCAN+rVV10", "program": "dft", "energy_above_hull_meV_per_atom": 217, "magnetic_order": "none"}, "notes_on_the_results": {"notes": ["Every transition is moved up by 0.74 eV, which makes the least direct gap 4.29 eV, as in HSE06. The band gap in HSE06 is 4.25 eV, and without phonons nothing is absorbed between the two.", "The transition across r²SCAN+rVV10's least direct gap, at the zone-boundary point k = (0.5, 0, 0.5), is forbidden or nearly so: its Kane energy 2|p|²/m is under 0.01 eV. The first transition at that point whose mean Kane energy is 1 eV or more lies 0.10 eV higher. But absorption is strong just above that gap, so the transition across the least direct gap doesn't describe the edge.", "Some polarisation reaches 1 per μm at 4.29 eV, and at 4.54 eV all of them do, a spread of 0.25 eV. The first polarisation lies at 36° from a and the last at 41° from b, 85° apart.", "Up to 11 eV, the mean ε₂, smoothed by 0.1 eV, has peaks of 2.8 at 4.7 eV, 3.5 at 5.6 eV, 1.6 at 7.2 eV and 1.2 at 9.0 eV."]}, "run_times": {"this_property": ["HSE06 single point with band energies (46 atoms, 16 k-points, bands at 4 k-points): 22 s on 16 vCPUs (AMD EPYC).", "r²SCAN+rVV10 single point with independent-particle optics (46 atoms, 48 k-points, 12-point k-mesh for the optics, 179 bands, k·p interpolation between the k-points): 25 s on 16 vCPUs (AMD EPYC).", "r²SCAN+rVV10 single point with independent-particle optics (46 atoms, 48 k-points, 1 k-point for the optics, 68 empty bands): 20 s on 16 vCPUs (AMD EPYC).", "Together these used 18 vCPU-minutes."]}}